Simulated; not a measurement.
{"material": "amorphous Si₇₂Y₂₈ oxynitride with 48% N", "nominal_atomic_percent": {"N": 28.8, "O": 31.2, "Si": 28.8, "Y": 11.2}, "how_its_cells_were_made": "The learned potential PET-MAD-S 1.6 cooled 6 melts of about 102 atoms (starting temperature 3700 to 4100 K) at 82 to 90 K/ps, with its pressure corrected to DFT's, to 45% of their starting temperature, and then to 300 K in a few ps. VASP, in r²SCAN+rVV10 without spin, then relaxed each glass's atoms and volume at 0 K. Springs kept the hot anions from pairing. So fast a quench leaves more disorder than a real glass has, and the composition may really crystallise or unmix.", "cell": "Number 6 of 6. One cell's values scatter about the glass's.", "atoms_in_the_cell": {"N": 29, "O": 31, "Si": 29, "Y": 11}, "structure": {"method": "A learned potential's quench, last relaxed in r²SCAN+rVV10 by our DFT code.", "cubic_cell_side_angstrom": 10.751, "positions_angstrom": {"N": [[7.54, 10.25, 6.61], [5.0, 3.22, 4.18], [1.98, 6.24, 2.52], [10.72, 8.14, 6.55], [2.39, 9.12, 5.31], [9.54, 4.75, 5.9], [8.48, 4.31, 8.72], [10.23, 1.79, 3.22], [4.08, 6.06, 0.49], [4.61, 6.05, 3.16], [9.29, 9.47, 4.31], [8.11, 0.22, 1.98], [9.25, 6.62, 10.36], [2.85, 2.93, 9.84], [8.36, 7.11, 5.34], [7.65, 0.86, 4.43], [0.44, 4.69, 9.77], [7.16, 8.66, 0.04], [2.77, 4.21, 7.77], [10.74, 8.92, 9.37], [7.59, 2.93, 2.91], [3.52, 9.55, 2.17], [6.94, 5.35, 7.11], [8.34, 8.3, 8.36], [1.92, 1.33, 5.27], [5.71, 7.87, 6.04], [6.57, 6.28, 9.78], [6.02, 9.77, 8.45], [5.48, 0.73, 2.89]], "O": [[3.31, 3.96, 1.82], [0.55, 2.62, 8.07], [0.13, 6.46, 4.55], [4.96, 10.45, 5.92], [1.32, 2.69, 1.4], [10.44, 5.08, 2.43], [4.08, 6.44, 8.36], [2.18, 6.67, 6.62], [4.37, 1.96, 7.56], [4.49, 8.38, 10.11], [0.68, 8.68, 1.47], [1.4, 4.1, 4.32], [8.5, 0.19, 9.24], [5.72, 3.04, 1.34], [10.0, 0.64, 5.96], [6.67, 9.03, 3.61], [10.35, 1.01, 0.39], [2.19, 10.01, 10.54], [1.31, 0.24, 2.24], [2.25, 9.12, 7.92], [8.21, 2.89, 0.19], [10.04, 6.36, 7.88], [7.4, 5.11, 1.58], [8.29, 7.31, 2.67], [7.95, 2.69, 6.72], [2.15, 7.39, 9.92], [3.51, 1.48, 1.43], [6.55, 5.5, 4.66], [5.48, 3.88, 8.91], [5.28, 10.65, 0.25], [4.25, 5.28, 5.83]], "Si": [[8.25, 8.23, 3.99], [1.68, 8.22, 6.52], [5.02, 4.96, 4.4], [6.95, 10.6, 3.15], [10.02, 8.07, 8.13], [3.44, 5.64, 1.97], [3.78, 6.94, 9.89], [7.3, 3.54, 1.28], [5.75, 9.38, 10.09], [4.44, 0.14, 1.63], [6.71, 5.0, 8.77], [0.29, 1.49, 1.76], [8.59, 1.52, 3.03], [7.83, 7.4, 9.78], [2.83, 2.81, 0.76], [4.02, 3.22, 8.54], [9.96, 6.52, 5.94], [6.82, 6.58, 5.96], [5.96, 9.39, 6.72], [1.97, 9.67, 1.41], [5.87, 2.47, 2.89], [1.51, 3.71, 8.88], [3.34, 5.67, 7.12], [8.69, 10.62, 5.4], [0.89, 5.43, 3.5], [7.75, 9.9, 8.27], [1.63, 8.91, 9.46], [8.31, 4.27, 6.96], [9.72, 5.4, 9.27]], "Y": [[6.16, 1.73, 6.08], [6.16, 6.79, 1.27], [0.49, 6.48, 0.76], [9.26, 9.76, 0.43], [9.42, 2.17, 9.41], [4.15, 8.36, 4.18], [3.01, 0.26, 6.77], [8.57, 5.24, 3.52], [2.75, 2.52, 3.68], [0.65, 10.31, 4.4], [0.14, 2.68, 5.76]]}}, "density": {"method": "The volume that VASP's r²SCAN+rVV10 gave after the learned potential's quench.", "known_error": "It was 4% from the measured density (root mean square) in 45 oxide glasses and dense films.", "g_per_cm3": 3.6}, "thermal_conductivity": {"method": "Calculated by the harmonic theory of Allen and Feldman, in r²SCAN+rVV10 without spin, by our plane-wave PAW DFT code. That relaxed the cell's atoms again at its volume, to 0.003 eV/Å, and found its force constants by perturbation theory, at 500 eV and Γ. They were interpolated to 4×4×4 wavevectors, with the long-ranged forces of the Born charges. A mode's diffusivity sums its couplings to the others by the heat flux, and we gave that sum's delta function a Gaussian's standard deviation of 1.5 meV, which is four spacings of the lower half of the modes. The modes have Bose–Einstein statistics, and the structure is frozen at every temperature. Anharmonicity, the long free paths of sound waves, any electrons' heat and a film's interfaces are left out.", "known_error": "It usually reads low, and it failed its check on films. For about 55 bulk oxide glasses at room temperature, it gave a median 0.8 of the measured value, and 0.65 to 1.1 for eight in ten. About a quarter of those were measured as diffusivities, which we multiplied by our own heat capacities. For 19 oxide and nitride films the median was 0.8 too, but that range was 0.5 to 1.6, and it predicted the changes between one laboratory's films no better than assuming none. In–Zn and In–Ga–Zn oxides read 0.45 to 0.75, and no oxide of Hf or Zr could be checked. Other temperatures are nearly unchecked, and the cold values can be much lower still, as Si₃N₄'s was at 100 K.", "at_300_k_w_per_m_k": 0.844, "along_x_y_and_z_at_300_k_w_per_m_k": [0.915, 0.822, 0.795], "by_temperature_w_per_m_k": {"100 K": 0.388, "150 K": 0.557, "200 K": 0.681, "250 K": 0.774, "300 K": 0.844, "400 K": 0.94, "500 K": 0.999, "600 K": 1.04}}, "dielectric_response": {"method": "Perturbation theory in r²SCAN+rVV10 by our DFT code, on a shifted 2×2×2 mesh, with the ions' part from the harmonic modes at Γ. One soft mode can dominate that part in a cell.", "known_error": "These weren't themselves checked against measurements. In 356 oxide cells both constants were a median 2% above those of a method in VASP, whose static constant erred by about 25% against measured oxides. That one was 1.6 to 1.8 times too high for five of nine films with much La or Zr, and only 0.4 to 0.6 of the four highest measured constants, those of Nb₂O₅, SrTa₂O₆, LaLuO₃ and a bismuth borate.", "electronic_dielectric_constant": 3.65, "static_dielectric_constant": 10.6, "mean_born_charges_e": {"N": -2.4, "O": -2.06, "Si": 3.2, "Y": 3.72}}, "run_times": ["r²SCAN+rVV10 relaxation, perturbation theory with a field and Allen–Feldman sums in our DFT code (100 atoms): 455 s on 16 vCPUs (AMD EPYC)."]}